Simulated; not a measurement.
{"formula": "MgTa2O6", "space_group": "P321", "property": "Seebeck coefficient against doping and temperature", "of": {"carriers": "electrons"}, "method": {"name": "Boltzmann equation at a constant relaxation time, on HSE06's bands with spin–orbit coupling, as our own script fitted them to its levels and r²SCAN's", "program": "The DFT code and BoltzTraP2 26.3.1", "known_error": "In our only tests with gaps over 1 eV in r²SCAN, on three oxides and TiCoSb, whose gaps reach 2.2 eV, it fell short of all 14 measured coefficients, typically by a third."}, "notes": ["BoltzTraP2 interpolated the bands from 70 k-points that symmetry leaves distinct, and misses further points near the edges by about 5 meV.", "Each mass is that of one parabolic band with as many electrons and the same conductivity or Seebeck coefficient.", "The values without an axis are for grains of all orientations side by side.", "While one sign of carrier conducts, the coefficient depends on how the relaxation time changes with energy, and not on its length. The second set of values has scattering in proportion to the density of states, which in doped crystals missed measurements by more, nearly always falling short, and sometimes had the wrong sign.", "The highest power factor is sought among the dopings of 10¹⁷ to 10²¹ per cm³ that give the coefficient the carriers' own sign, and leave the Fermi level within 0.5 eV of the gap.", "Doping only moves the Fermi level in the static crystal's bands, which is crude at 10²¹ per cm³. Phonon drag and polarons are left out, and whether the crystal can be so doped or so heated isn't calculated.", "The remaining notes are on the crystal's structure and ground state.", "In a wide-gap oxide of Ti, V, Nb, Ta, Mo or W, the gap in r²SCAN is typically 0 to 15% below the measured edge of absorption, by our tests."], "values": {"net_doping_per_cm3": [1e+18, 1e+19, 1e+20, 1e+21], "seebeck_coefficient_microvolt_per_K": {"300 K": [-657, -459, -260, -72], "600 K": [-720, -522, -324, -135], "900 K": [-764, -565, -368, -176]}, "seebeck_coefficient_with_scattering_by_density_of_states_microvolt_per_K": {"300 K": [-656, -457, -258, -54], "600 K": [-696, -497, -298, -92], "900 K": [-725, -526, -327, -126]}, "seebeck_coefficient_by_axis_microvolt_per_K": {"a": {"300 K": [-641, -442, -242, -47], "600 K": [-714, -516, -319, -150], "900 K": [-780, -581, -385, -203]}, "c": {"300 K": [-661, -463, -264, -76], "600 K": [-721, -523, -324, -132], "900 K": [-761, -562, -364, -170]}}, "conductivity_over_relaxation_time_1e18_per_ohm_m_s": {"300 K": [0.012, 0.12, 1.2, 10], "600 K": [0.01, 0.1, 0.99, 8.7], "900 K": [0.0081, 0.081, 0.8, 7.2]}, "conductivity_over_relaxation_time_by_axis_1e18_per_ohm_m_s": {"a": {"300 K": [0.0032, 0.031, 0.31, 2.0], "600 K": [0.0024, 0.024, 0.23, 1.9], "900 K": [0.002, 0.02, 0.2, 1.8]}, "c": {"300 K": [0.029, 0.29, 2.9, 26], "600 K": [0.025, 0.25, 2.5, 22], "900 K": [0.02, 0.2, 2.0, 18]}}, "fermi_level_above_the_conduction_band_bottom_eV": {"300 K": [-0.15, -0.09, -0.02, 0.08], "600 K": [-0.34, -0.22, -0.1, 0.06], "900 K": [-0.55, -0.37, -0.19, 0.02]}, "conductivity_mass_in_electron_masses": {"300 K": [2.4, 2.4, 2.4, 2.8], "600 K": [2.8, 2.8, 2.9, 3.2], "900 K": [3.5, 3.5, 3.5, 3.9]}, "seebeck_mass_in_electron_masses": {"300 K": [3.6, 3.5, 3.4, 2.5], "600 K": [2.9, 2.9, 2.9, 2.6], "900 K": [2.7, 2.7, 2.7, 2.6]}, "highest_power_factor_over_relaxation_time_1e10_W_per_m_K2_s": {"300 K": 9.2, "600 K": 17, "900 K": 22}, "doping_at_that_power_factor_per_cm3": {"300 K": 3e+20, "600 K": 6e+20, "900 K": 1e+21}, "seebeck_coefficient_at_that_power_factor_microvolt_per_K": {"300 K": -177, "600 K": -173, "900 K": -178}, "gap_of_these_bands_eV": 5.1}, "structure": {"cell": {"a": 8.681, "c": 4.549}, "sites": [["Mg", "1a", 0, 0, 0], ["Mg", "2d", "1/3", "2/3", 0.4937], ["Ta", "3e", 0.636, 0, 0], ["Ta", "3f", 0.301, 0, 0.5], ["O", "6g", 0.1017, 0.5414, 0.7379], ["O", "6g", 0.1095, 0.8793, 0.7647], ["O", "6g", 0.2109, 0.779, 0.2584]], "relaxed_in": "r²SCAN", "starting_structure": "a calculated one from the Alexandria database"}, "ground_state": {"method": "r²SCAN", "program": "dft", "energy_above_hull_meV_per_atom": 20, "magnetic_order": "none"}, "notes_on_the_results": {"notes": ["The bands are r²SCAN's, corrected by a fit to HSE06's own levels at 36 k-points. Near the edges the fit misses a point that is left out of it by about 3 meV, on average.", "The bands have a gap of 5.10 eV, against a gap of 4.04 eV in r²SCAN with spin–orbit coupling.", "Within 0.3 eV of their bottom, the conduction bands have minima at K (one valley), at M (3 valleys, 0.14 eV higher), at a point near k = (0.15, 0, 0.33) (2 valleys, in one spin–orbit branch, 0.16 eV higher), at K (2 valleys, in one spin–orbit branch, 0.28 eV higher) and further off at other points. Here k is in the reciprocal axes of the conventional cell. Valleys with a barrier of under 15 meV between them count as one. Where the coupling parts the spins, a valley that is named for a point may lie beside it.", "The remaining notes are on the crystal's structure and ground state.", "The crystal lies 20 meV per atom above another structure of this formula, one built by analogy with a form of CdTa₂O₆, in space group Pbcn.", "Another structure of this formula, a measured one (COD 2002433) in space group P4_2/mnm, lies 14 meV per atom below the crystal."]}, "run_times": {"this_property": ["r²SCAN+SOC single point with band energies, 5 runs (27 atoms, 36 k-points): from 15 s (bands at 2 k-points) to 49 s (bands at 37 k-points) on 16 vCPUs (Intel Xeon), summing to 2.6 min.", "Gaussian-process model of a hybrid's correction to the bands, 3 runs: 1 to 2 s each on 4 vCPUs (Intel Xeon), summing to 4 s.", "HSE06+SOC single point with band energies, 5 runs (27 atoms, 16 k-points, bands at 6 k-points, light settings): 3.3 to 6.5 min each on 32 vCPUs (Intel Xeon), summing to 24 min.", "BoltzTraP2, band interpolation and Boltzmann transport (27 atoms, 48 bands, 70 irreducible k-points): 11 s on 4 vCPUs (Intel Xeon).", "BoltzTraP2, band interpolation and search for valleys (27 atoms, 48 bands, 70 irreducible k-points): 2 s on 4 vCPUs (Intel Xeon).", "Together these used 14 vCPU-hours."]}}